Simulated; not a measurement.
{"material": "amorphous SiO₂/largely crystalline HfO₂ with an oxide layer of 50% Mg and 50% Y", "family": "dipole layers between amorphous silica and largely crystalline hafnia", "design": {"dopant": "Mg", "codopant": "Y", "share": 50}, "added_cations_1e14_per_cm2": {"Mg": 3.63, "Y": 3.63}, "method": "Learned potentials made this structure. NEP89 quenched the two films, and PET-MAD relaxed them, and then, with every mass set to 25 u, melted the middle of the stack at 5000 K, held it at 3200 K for 4.5 ps, cooled it to 1400 K in 9 ps and then to 100 K, and relaxed it. r²SCAN at 500 eV (PAW, Γ point, dipole correction) then relaxed it for up to 12 steps, towards 0.12 eV/Å. Atoms tagged 0 stayed where the potentials put them, and those tagged 2 moved as one body. The undoped stacks' and crystalline oxides' values were calculated beforehand in the DFT code, with the same PAW files. A threshold shift is the vacuum step of a blank, which is the same stack with a layer of HfO₂, less this stack's.", "check_against_measurements": "This method missed its check: for six elements, differences between mean shifts were 0.32 V off, where 0.25 was allowed and predicting no change gives 0.44. That supports a large change's direction, and not its size. The other quantities are unchecked. Measured with Y alone, in other stacks: −0.14 V for 0.1 nm of its oxide, and −0.22 V for 0.7 nm (Zheng et al., IEEE Transactions on Electron Devices, 2022).", "limits": "There is no silicon channel, gate metal or fixed charge, and the layer was put at the interface by hand. The potentials have no explicit long-range electrostatics. PET-MAD's energies favour large dipoles more than r²SCAN's do, so it probably exaggerates differences between layers. The slab's free faces can set its gap. The melt's height is fixed by an assumed volume for each oxide, which the added thickness mostly repeats.", "note": "This is one small glass. Its step scatters from glass to glass by 0.6 to 1.2 V, depending on the layer, so only the mean of many is a prediction. A state's shares are as the DFT code divides it among the atoms, and another division would give other shares.", "zero_of_the_shifts": "The blank only adds HfO₂ to HfO₂, which should shift nothing, yet its vacuum step lies 0.26 ± 0.05 V from that of the stack with no layer, for an unknown cause. So the zero of these shifts is unsure by about that much, and those from the blank were mostly more negative than the measured ones.", "threshold_shift_of_all_cells_V": {"mean": -0.422, "standard_error": 0.072, "cells": 128, "mean_from_the_stack_with_no_layer": -0.158}, "r2SCAN": {"vacuum_step_hafnia_less_silica_eV": -0.091, "slab_gap_eV": 4.174, "highest_filled_state_shares": {"O": 0.96, "Si": 0.0, "Hf": 0.04, "Mg": 0.0, "Y": 0.0}, "lowest_empty_state_shares": {"O": 0.61, "Si": 0.1, "Hf": 0.15, "Mg": 0.02, "Y": 0.12}, "threshold_shift_V": -0.825, "largest_force_left_eV_per_angstrom": 0.107, "dopants": {"Mg": {"effective_coordination_number": 4.55, "oxygen_bond_angstrom": 2.054, "share_of_its_oxygens_on_Si": 0.32, "share_of_its_oxygens_on_Hf": 0.84}, "Y": {"effective_coordination_number": 4.54, "oxygen_bond_angstrom": 2.249, "share_of_its_oxygens_on_Si": 0.72, "share_of_its_oxygens_on_Hf": 0.56}}, "Si_O_Si_bridges": 39, "oxygens_on_one_Si": 18, "O_O_bonds": 0}, "structure_from_the_learned_potentials": {"cell_angstrom": [10.5, 10.5, 29.0], "elements": "O O O O O O O O O O Si O O Si O Si O Si Si Si O O Si O Si Si O O O O O O O O O Si Si Si Si O O O O Si Si Si Si O O O O O O Si O Si Si Si O Si Si O O O Si O O O O O O O O O Hf O O Hf O O O O Hf Hf O Hf Hf O O O O O O O Hf Hf Hf O O O Hf O O O O Hf O O O O O Hf Hf O O O O Hf O O O Hf Hf O O Hf Hf O O O Hf O Hf O O Hf Hf O Hf O Hf O O O O O O O Mg O Mg O Y Mg O O Y Mg O Y O Y", "tags": "111111010110011001101100110001111110100000001100101011010100010101000000212212122222111121121111122112211112221212222211212122112222211111212211111111111111111111", "positions_angstrom": [[2.16, 5.488, 11.669], [3.506, 9.459, 11.82], [9.379, 9.709, 11.031], [1.08, 0.582, 10.377], [10.107, 4.97, 11.254], [0.969, 0.089, 17.266], [4.453, 9.65, 6.936], [0.398, 7.852, 18.102], [8.537, 1.467, 6.487], [8.735, 7.08, 10.843], [3.698, 5.743, 12.115], [7.376, 3.233, 5.174], [0.946, 4.693, 7.176], [1.979, 5.426, 16.742], [4.524, 4.42, 12.543], [6.876, 3.673, 9.098], [5.668, 2.308, 6.699], [5.324, 3.682, 13.738], [0.762, 2.224, 10.4], [7.638, 4.477, 6.215], [7.641, 4.644, 10.179], [6.981, 2.124, 9.662], [7.037, 1.801, 5.959], [3.736, 7.984, 8.995], [0.571, 0.468, 15.676], [10.324, 10.243, 9.751], [4.227, 7.091, 6.588], [0.634, 2.072, 6.768], [2.06, 8.692, 7.069], [8.224, 8.354, 13.09], [3.686, 6.849, 13.297], [4.42, 6.099, 10.73], [4.148, 2.736, 14.399], [9.685, 2.354, 10.628], [6.666, 8.492, 15.226], [10.15, 5.696, 7.2], [7.128, 9.302, 13.91], [1.544, 3.213, 7.505], [5.978, 0.838, 9.346], [6.539, 0.26, 5.582], [0.088, 8.867, 8.902], [5.784, 6.479, 8.565], [7.687, 3.846, 7.713], [4.573, 2.698, 7.825], [5.076, 9.46, 11.59], [4.94, 7.209, 9.74], [0.469, 8.68, 7.32], [9.09, 5.178, 6.075], [5.72, 8.312, 10.61], [5.279, 3.87, 8.74], [5.821, 0.292, 10.867], [10.352, 9.984, 6.544], [1.46, 2.986, 11.682], [9.309, 8.222, 11.876], [9.738, 0.863, 8.674], [0.944, 4.499, 12.057], [5.798, 6.813, 6.957], [9.01, 5.595, 10.226], [4.536, 1.378, 8.781], [9.944, 0.983, 7.074], [3.575, 8.362, 7.406], [5.767, 9.332, 13.03], [6.461, 5.6, 6.128], [2.606, 4.05, 16.113], [6.073, 9.755, 6.799], [5.626, 4.801, 14.96], [9.519, 5.755, 8.693], [6.605, 8.215, 6.647], [3.15, 3.108, 7.164], [6.627, 10.364, 8.215], [1.504, 2.949, 9.093], [10.481, 7.232, 6.803], [4.704, 1.302, 22.008], [0.166, 7.762, 12.639], [1.202, 8.023, 23.398], [1.199, 9.277, 21.815], [5.967, 6.7, 17.167], [6.451, 5.439, 22.298], [4.25, 1.679, 17.852], [1.204, 6.552, 22.01], [6.45, 4.064, 23.768], [8.198, 9.279, 21.815], [9.952, 5.44, 22.298], [4.704, 2.772, 23.4], [7.705, 0.305, 13.98], [1.033, 3.952, 19.657], [8.208, 2.219, 14.938], [5.73, 9.667, 17.853], [8.201, 6.554, 22.008], [4.522, 7.475, 19.612], [3.143, 4.52, 19.733], [1.205, 4.026, 21.818], [3.126, 8.572, 15.311], [6.332, 5.168, 20.129], [1.738, 8.586, 16.867], [9.612, 6.426, 18.38], [9.9, 1.337, 18.418], [2.954, 1.624, 23.825], [2.951, 4.065, 23.776], [8.156, 2.294, 18.079], [7.793, 3.616, 19.721], [9.947, 1.625, 23.825], [2.954, 6.875, 23.826], [8.463, 4.262, 15.233], [5.476, 4.254, 17.582], [4.754, 5.71, 18.912], [3.021, 9.33, 18.152], [6.451, 9.315, 23.773], [8.202, 1.307, 21.999], [4.702, 6.554, 22.006], [1.29, 2.268, 18.62], [9.949, 0.189, 22.299], [4.489, 2.994, 16.425], [6.45, 6.873, 23.825], [9.952, 6.875, 23.824], [4.708, 9.278, 21.813], [4.699, 4.027, 21.817], [2.951, 0.189, 22.298], [8.233, 10.314, 17.938], [9.709, 1.328, 16.065], [1.201, 1.302, 22.015], [4.543, 9.396, 19.494], [4.703, 8.023, 23.398], [6.331, 2.035, 16.162], [2.952, 9.316, 23.767], [8.202, 2.773, 23.394], [6.464, 1.091, 18.024], [6.214, 2.367, 19.653], [8.202, 4.031, 21.812], [6.456, 1.622, 23.822], [8.201, 8.024, 23.399], [9.95, 4.067, 23.769], [6.454, 0.187, 22.297], [3.348, 0.532, 20.171], [8.212, 4.849, 18.199], [7.156, 5.145, 16.549], [8.232, 9.424, 19.743], [10.09, 5.459, 20.134], [1.202, 2.775, 23.402], [6.462, 10.317, 20.158], [2.953, 5.437, 22.302], [9.947, 9.316, 23.77], [8.122, 7.669, 18.922], [3.228, 6.353, 17.239], [0.852, 5.045, 17.885], [9.751, 2.873, 19.861], [9.32, 2.298, 13.402], [8.671, 6.639, 16.395], [2.067, 3.07, 14.357], [1.154, 6.439, 15.737], [4.359, 2.511, 20.235], [0.601, 9.414, 15.127], [9.853, 6.036, 14.605], [7.151, 8.35, 17.142], [0.769, 4.525, 13.664], [6.655, 2.877, 13.309], [4.708, 7.187, 15.366], [2.524, 0.761, 18.385], [1.633, 1.319, 14.879], [8.104, 1.654, 11.894], [9.838, 0.094, 20.049], [2.172, 8.685, 13.376]]}, "structure_after_r2SCAN": {"cell_angstrom": [10.5, 10.5, 29.0], "elements": "O O O O O O O O O O Si O O Si O Si O Si Si Si O O Si O Si Si O O O O O O O O O Si Si Si Si O O O O Si Si Si Si O O O O O O Si O Si Si Si O Si Si O O O Si O O O O O O O O O Hf O O Hf O O O O Hf Hf O Hf Hf O O O O O O O Hf Hf Hf O O O Hf O O O O Hf O O O O O Hf Hf O O O O Hf O O O Hf Hf O O Hf Hf O O O Hf O Hf O O Hf Hf O Hf O Hf O O O O O O O Mg O Mg O Y Mg O O Y Mg O Y O Y", "tags": "111111010110011001101100110001111110100000001100101011010100010101000000212212122222111121121111122112211112221212222211212122112222211111212211111111111111111111", "positions_angstrom": [[2.157, 5.499, 11.579], [3.497, 9.466, 11.748], [9.396, 9.708, 11.006], [1.088, 0.582, 10.362], [10.105, 4.982, 11.257], [1.125, 0.16, 17.123], [4.453, 9.65, 6.936], [0.555, 7.905, 17.96], [8.537, 1.467, 6.487], [8.717, 7.08, 10.81], [3.691, 5.728, 12.057], [7.376, 3.233, 5.174], [0.946, 4.693, 7.176], [2.134, 5.505, 16.568], [4.483, 4.387, 12.48], [6.876, 3.673, 9.098], [5.668, 2.308, 6.699], [5.405, 3.707, 13.628], [0.771, 2.222, 10.389], [7.638, 4.477, 6.215], [7.637, 4.647, 10.174], [6.986, 2.119, 9.63], [7.037, 1.801, 5.959], [3.736, 7.984, 8.995], [0.707, 0.518, 15.535], [10.332, 10.248, 9.741], [4.227, 7.091, 6.588], [0.634, 2.072, 6.768], [2.06, 8.692, 7.069], [8.173, 8.414, 12.986], [3.709, 6.842, 13.224], [4.436, 6.079, 10.688], [4.302, 2.707, 14.319], [9.699, 2.388, 10.57], [6.75, 8.564, 15.161], [10.15, 5.696, 7.2], [7.136, 9.378, 13.837], [1.544, 3.213, 7.505], [5.978, 0.838, 9.346], [6.539, 0.26, 5.582], [0.088, 8.867, 8.902], [5.784, 6.479, 8.565], [7.687, 3.846, 7.713], [4.573, 2.698, 7.825], [5.07, 9.468, 11.571], [4.946, 7.217, 9.736], [0.469, 8.68, 7.32], [9.09, 5.178, 6.075], [5.731, 8.31, 10.611], [5.279, 3.87, 8.74], [5.831, 0.286, 10.855], [10.352, 9.984, 6.544], [1.487, 2.984, 11.653], [9.29, 8.228, 11.834], [9.738, 0.863, 8.674], [0.966, 4.496, 12.016], [5.798, 6.813, 6.957], [9.007, 5.592, 10.222], [4.536, 1.378, 8.781], [9.944, 0.983, 7.074], [3.575, 8.362, 7.406], [5.726, 9.36, 13.028], [6.461, 5.6, 6.128], [2.778, 4.132, 15.955], [6.073, 9.755, 6.799], [5.727, 4.842, 14.82], [9.519, 5.755, 8.693], [6.605, 8.215, 6.647], [3.15, 3.108, 7.164], [6.627, 10.364, 8.215], [1.504, 2.949, 9.093], [10.481, 7.232, 6.803], [4.893, 1.367, 21.837], [0.124, 7.738, 12.618], [1.39, 8.088, 23.226], [1.388, 9.342, 21.643], [6.105, 6.761, 17.043], [6.639, 5.503, 22.126], [4.428, 1.766, 17.77], [1.393, 6.616, 21.839], [6.639, 4.128, 23.596], [8.386, 9.344, 21.644], [10.14, 5.505, 22.126], [4.892, 2.836, 23.228], [7.718, 0.374, 13.878], [1.212, 4.034, 19.487], [8.34, 2.276, 14.874], [5.88, 9.744, 17.709], [8.39, 6.619, 21.836], [4.668, 7.548, 19.449], [3.309, 4.618, 19.576], [1.393, 4.09, 21.646], [3.245, 8.648, 15.182], [6.525, 5.248, 19.956], [1.889, 8.666, 16.758], [9.769, 6.477, 18.217], [10.083, 1.414, 18.273], [3.142, 1.688, 23.654], [3.14, 4.129, 23.605], [8.326, 2.359, 17.912], [7.976, 3.69, 19.563], [10.135, 1.69, 23.654], [3.142, 6.94, 23.654], [8.579, 4.31, 15.092], [5.652, 4.31, 17.453], [4.929, 5.786, 18.773], [3.184, 9.4, 18.008], [6.64, 9.38, 23.602], [8.39, 1.372, 21.828], [4.89, 6.618, 21.835], [1.48, 2.35, 18.452], [10.138, 0.254, 22.127], [4.639, 3.054, 16.321], [6.639, 6.937, 23.653], [10.14, 6.94, 23.652], [4.896, 9.343, 21.641], [4.887, 4.091, 21.645], [3.14, 0.254, 22.126], [8.391, 10.369, 17.782], [9.857, 1.383, 15.938], [1.389, 1.366, 21.843], [4.711, 9.463, 19.35], [4.892, 8.088, 23.226], [6.477, 2.099, 16.038], [3.14, 9.381, 23.595], [8.39, 2.838, 23.222], [6.64, 1.155, 17.91], [6.413, 2.434, 19.536], [8.39, 4.096, 21.64], [6.645, 1.687, 23.651], [8.389, 8.088, 23.227], [10.138, 4.131, 23.598], [6.642, 0.251, 22.126], [3.516, 0.586, 20.022], [8.384, 4.901, 18.019], [7.293, 5.214, 16.409], [8.424, 9.488, 19.584], [10.255, 5.528, 19.96], [1.39, 2.839, 23.23], [6.65, 10.382, 19.984], [3.141, 5.501, 22.131], [10.135, 9.381, 23.599], [8.293, 7.727, 18.784], [3.376, 6.436, 17.078], [1.005, 5.11, 17.7], [9.936, 2.95, 19.682], [9.411, 2.292, 13.31], [8.804, 6.709, 16.239], [2.228, 3.101, 14.252], [1.314, 6.514, 15.554], [4.551, 2.563, 20.081], [0.699, 9.462, 15.003], [9.975, 6.096, 14.474], [7.292, 8.413, 17.037], [0.859, 4.528, 13.622], [6.747, 2.961, 13.15], [4.817, 7.255, 15.254], [2.696, 0.832, 18.248], [1.771, 1.351, 14.732], [8.126, 1.675, 11.858], [10.022, 0.166, 19.879], [2.201, 8.664, 13.317]]}, "run_times": ["melt and quench of 2 cells with the learned potential PET-MAD, 64 runs (162 atoms): 3,751 to 5,517 s each on 4 vCPUs (AMD EPYC).", "r²SCAN relaxation, 128 runs (162 atoms): 134 to 1,151 s each on 16 vCPUs (AMD EPYC, Intel Xeon).", "HSE06 single point, 4 runs (162 atoms): 426 to 586 s each on 16 vCPUs (AMD EPYC)."]}